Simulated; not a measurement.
{"formula": "Ta3NiRu2", "space_group": "Cmmm", "property": "orbital make-up of the electronic states", "method": {"name": "r²SCAN, with Löwdin's projections of the states", "program": "our DFT code", "known_error": "In our tests on 61 crystals, our DFT code and VASP agreed within 0.05 eV on a centre and 1 point on a share nine times in ten, but another choice of orbitals often changes a share by 10 to 60% of itself, and typically moves a centre by 0.1 eV, or by 0.3 for an early metal's d and 0.7 for a metal's p."}, "notes": ["Our DFT code projects the states on free atoms' orbitals, made orthogonal by Löwdin's method, and our own script averages over energy, so counts and shares are approximate.", "A shell's centre is the mean energy of the middle 80% of its filled states, over all its element's atoms, and its marks are the means around their 10% and 90% points. Its count includes its share of the bonds, so a formally empty shell has one too.", "Energies are from the Fermi level, and states are counted down to −12 eV, or −17 for Ta 5d. A shell may have gaps between its marks, so its centre is a mean and needn't be a level. Weight in a distant band can pull a mark far out, and the centre too.", "Densities of states are of both spins, and are converged to about 5%, except beside narrow peaks and in dips. Those at the Fermi level are averaged over about 0.1 eV, so beside a steep edge they take in its tail.", "The rest of the states lies in shells that aren't named, such as most elements' outer s, or in no orbital, as between the atoms. Most metals' empty p shells aren't projected on, so their neighbours' counts and shares take in part of that weight.", "These states are calculated without spin–orbit coupling, which would split Ta 5d."], "values": {"filled_shells": {"Ta 5d": {"electrons_per_atom": 3.9, "centre_eV": -3.2, "lower_mark_eV": -5.5, "upper_mark_eV": -0.6}, "Ni 3d": {"electrons_per_atom": 8.8, "centre_eV": -2.55, "lower_mark_eV": -4.1, "upper_mark_eV": -1.0}, "Ru 4d": {"electrons_per_atom": 7.3, "centre_eV": -3.53, "lower_mark_eV": -5.4, "upper_mark_eV": -1.7}}, "states_at_the_fermi_level_per_eV_per_atom": 0.54, "mean_states_per_eV_per_atom_in_ranges_from_the_fermi_level": {"−1.5 to 0 eV": 0.64, "−0.3 to 0 eV": 0.73, "0 to 0.3 eV": 0.58, "0 to 1.5 eV": 1.11}, "shares_at_the_fermi_level_percent": {"Ta 5d": 54, "Ru 4d": 21, "Ni 3d": 16, "the rest": 9}, "states_at_the_fermi_level_per_eV_per_atom_of_its_element": {"Ta 5d": 0.58, "Ni 3d": 0.53, "Ru 4d": 0.34}}, "structure": {"cell": {"a": 4.325, "b": 13.262, "c": 6.374}, "sites": [["Ta", "4k", 0, 0, 0.2568], ["Ta", "8n", 0, 0.3245, 0.2345], ["Ni", "4i", 0, 0.1403, 0], ["Ru", "2b", 0.5, 0, 0], ["Ru", "2c", 0.5, 0, 0.5], ["Ru", "4j", 0, 0.1671, 0.5]], "relaxed_in": "r²SCAN", "starting_structure": "a calculated one from the Alexandria database"}, "ground_state": {"method": "r²SCAN", "program": "our DFT code", "energy_above_hull_meV_per_atom": 88, "magnetic_order": "none"}, "notes_on_the_results": {"notes": ["Within 1.5 eV of the Fermi level the density of states, per eV and atom and averaged over about 0.1 eV, is highest (1.47) at +1.05 eV. Within 1.5 eV of the Fermi level it is lowest (0.48) at −1.45 eV."]}, "run_times": {"this_property": ["Our DFT code, r²SCAN single point with density of states (12 atoms, 486 k-points, 2,816-point k-mesh for the density of states): 49 s on 16 vCPUs (AMD EPYC)."]}}